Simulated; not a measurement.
{"material": "amorphous Si₆₂B₂₇Ba₁₁ oxynitride with 19% N", "nominal_atomic_percent": {"B": 10.37, "Ba": 4.23, "N": 11.7, "O": 49.88, "Si": 23.82}, "how_its_cells_were_made": "The learned potential PET-MAD-S 1.6 cooled 6 melts of about 99 atoms (starting temperature 4000 to 4400 K) at 110 to 120 K/ps, with its pressure corrected to DFT's, to 45% of their starting temperature, and then to 300 K in a few ps. VASP, in r²SCAN+rVV10 without spin, then relaxed each glass's atoms and volume at 0 K. Springs kept the hot anions from pairing. So fast a quench leaves more disorder than a real glass has, and the composition may really crystallise or unmix.", "caution": "Some of these results are doubtful; see the notes after them.", "cell": "Number 1 of 6. One cell's values scatter about the glass's.", "atoms_in_the_cell": {"B": 10, "Ba": 4, "N": 12, "O": 49, "Si": 24}, "structure": {"method": "A learned potential's quench, last relaxed in r²SCAN+rVV10 by our DFT code.", "cubic_cell_side_angstrom": 10.875, "positions_angstrom": {"B": [[4.38, 7.34, 7.95], [8.74, 2.31, 9.88], [4.94, 7.34, 5.62], [10.15, 2.57, 3.09], [9.23, 7.04, 0.58], [0.39, 5.72, 0.13], [4.03, 5.95, 9.89], [8.57, 7.85, 7.72], [9.3, 5.6, 4.44], [7.23, 4.71, 3.36]], "Ba": [[7.23, 5.24, 7.72], [5.38, 3.02, 1.13], [7.25, 0.85, 6.18], [3.04, 2.81, 6.77]], "N": [[1.69, 6.96, 4.68], [8.52, 7.26, 6.53], [7.49, 4.98, 1.96], [8.43, 8.18, 8.96], [5.97, 0.52, 0.56], [4.62, 10.85, 6.73], [9.56, 6.92, 4.02], [5.01, 8.58, 4.96], [9.8, 5.7, 0.68], [7.77, 9.33, 4.72], [10.03, 8.26, 0.36], [3.9, 7.03, 6.62]], "O": [[1.8, 4.78, 2.96], [1.85, 9.12, 0.74], [2.86, 2.48, 9.52], [0.38, 6.38, 9.71], [3.42, 6.95, 10.59], [3.59, 10.83, 9.28], [0.52, 8.45, 2.75], [0.51, 2.59, 2.55], [0.38, 2.88, 6.29], [6.58, 7.49, 2.99], [4.61, 8.58, 8.43], [9.17, 3.24, 2.43], [3.55, 10.8, 4.29], [2.51, 9.15, 6.07], [3.66, 0.1, 1.59], [8.71, 3.36, 10.77], [4.79, 8.77, 1.01], [10.37, 10.08, 9.08], [10.04, 0.66, 6.79], [8.65, 3.34, 6.74], [2.05, 4.65, 8.64], [1.38, 6.99, 7.4], [3.92, 4.65, 10.31], [8.03, 5.02, 4.39], [10.24, 4.79, 5.02], [8.31, 10.34, 10.56], [6.24, 10.59, 8.8], [9.88, 1.85, 9.27], [10.48, 8.81, 5.23], [3.41, 6.92, 2.52], [2.78, 3.16, 1.05], [7.52, 1.76, 9.56], [5.95, 4.25, 3.66], [5.43, 6.26, 1.02], [1.41, 0.13, 2.65], [5.84, 6.3, 5.39], [0.97, 4.38, 0.06], [10.49, 5.01, 7.63], [3.68, 5.11, 4.54], [1.59, 0.68, 0.05], [5.35, 3.8, 6.23], [1.14, 6.57, 1.05], [9.86, 1.83, 4.27], [1.29, 0.9, 8.3], [4.73, 6.23, 8.74], [1.34, 0.85, 5.16], [2.81, 2.31, 3.51], [7.87, 7.27, 0.65], [5.88, 10.1, 2.93]], "Si": [[4.16, 7.3, 1.12], [2.13, 10.61, 1.25], [2.35, 0.94, 9.54], [10.56, 0.63, 8.39], [1.96, 3.28, 2.43], [2.64, 5.99, 3.62], [0.21, 7.74, 4.15], [2.29, 0.78, 3.84], [10.06, 4.01, 6.44], [3.93, 9.85, 5.57], [5.2, 4.83, 5.03], [4.73, 10.22, 8.27], [10.8, 1.48, 5.58], [6.41, 8.88, 3.89], [8.9, 8.18, 5.15], [8.93, 4.35, 1.2], [0.88, 5.76, 8.35], [9.29, 9.18, 9.97], [2.4, 3.91, 10.28], [5.16, 10.29, 1.49], [6.87, 6.58, 1.69], [0.65, 8.09, 1.17], [6.97, 0.28, 10.16], [2.31, 7.53, 6.2]]}}, "density": {"method": "The volume that VASP's r²SCAN+rVV10 gave after the learned potential's quench.", "known_error": "It was 4% from the measured density (root mean square) in 45 oxide glasses and dense films.", "g_per_cm3": 2.95}, "thermal_conductivity": {"method": "Calculated by the harmonic theory of Allen and Feldman, in r²SCAN+rVV10 without spin, by our plane-wave PAW DFT code. That relaxed the cell's atoms again at its volume, to 0.003 eV/Å, and found its force constants by perturbation theory, at 500 eV and Γ. They were interpolated to 4×4×4 wavevectors, with the long-ranged forces of the Born charges. A mode's diffusivity sums its couplings to the others by the heat flux, and we gave that sum's delta function a Gaussian's standard deviation of 1.7 meV, which is four spacings of the lower half of the modes. The modes have Bose–Einstein statistics, and the structure is frozen at every temperature. Anharmonicity, the long free paths of sound waves, any electrons' heat and a film's interfaces are left out.", "known_error": "It usually reads low, and it failed its check on films. For about 55 bulk oxide glasses at room temperature, it gave a median 0.8 of the measured value, and 0.65 to 1.1 for eight in ten. About a quarter of those were measured as diffusivities, which we multiplied by our own heat capacities. For 19 oxide and nitride films the median was 0.8 too, but that range was 0.5 to 1.6, and it predicted the changes between one laboratory's films no better than assuming none. In–Zn and In–Ga–Zn oxides read 0.45 to 0.75, and no oxide of Hf or Zr could be checked. Other temperatures are nearly unchecked, and the cold values can be much lower still, as Si₃N₄'s was at 100 K.", "at_300_k_w_per_m_k": 0.839, "along_x_y_and_z_at_300_k_w_per_m_k": [0.862, 0.785, 0.87], "by_temperature_w_per_m_k": {"100 K": 0.387, "150 K": 0.555, "200 K": 0.678, "250 K": 0.769, "300 K": 0.839, "400 K": 0.936, "500 K": 0.997, "600 K": 1.04}}, "dielectric_response": {"method": "Perturbation theory in r²SCAN+rVV10 by our DFT code, on a shifted 2×2×2 mesh, with the ions' part from the harmonic modes at Γ. One soft mode can dominate that part in a cell.", "known_error": "These weren't themselves checked against measurements. In 356 oxide cells both constants were a median 2% above those of a method in VASP, whose static constant erred by about 25% against measured oxides. That one was 1.6 to 1.8 times too high for five of nine films with much La or Zr, and only 0.4 to 0.6 of the four highest measured constants, those of Nb₂O₅, SrTa₂O₆, LaLuO₃ and a bismuth borate.", "electronic_dielectric_constant": 2.7, "static_dielectric_constant": 6.88, "mean_born_charges_e": {"B": 2.12, "Ba": 2.63, "N": -2.03, "O": -1.75, "Si": 3.28}}, "notes_on_the_results": {"caution": ["In this cell, as last relaxed in r²SCAN+rVV10 by our DFT code, boron has only two neighbours within 2 Å at 1 of 10 sites. The learned potential's fast quench often leaves such atoms, which a real glass needn't have. In r²SCAN+rVV10, cells with them typically have a harmonic mode at 1,800 to 2,100 cm⁻¹, which cells without them lack."]}, "run_times": ["r²SCAN+rVV10 relaxation, perturbation theory with a field and Allen–Feldman sums in our DFT code (99 atoms): 389 s on 16 vCPUs (AMD EPYC)."]}